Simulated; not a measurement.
{"material": "amorphous Ti₉₀Ge₁₀ oxide", "family": "optical oxide films and glasses", "design": {"base": "Ti", "second": "Ge", "second_percent": 10, "third": null, "third_percent": 0, "fourth": null, "fourth_percent": 0}, "nominal_atomic_percent": {"Ge": 3.33, "O": 66.67, "Ti": 30.0}, "method": "One cell of this glass, which learned potentials quenched from the melt and DFT then relaxed. One cell's values scatter about the glass's. Springs kept the hot anions from pairing. So fast a quench leaves more disorder than a real glass has, and the composition may really crystallise or unmix. VASP then calculated the cells in r²SCAN+rVV10 at one k-point, without spin. A learned potential proposes how the ions follow a strain or a field, and directions in which it slides are pinned. That can leave one cell's modulus a fifth too high. The moduli are Voigt's averages, an upper bound. Neighbours are counted within 1.32 times the cation's usual distance to its three nearest anions, and their means are over the cations. The mean bond length averages each kind of bond's median. The formation energy is from the elements' crystals and molecules, with no correction. The electrons' responses are plain r²SCAN's. The spectrum is of independent electrons on a finer mesh, with the empty bands raised by HSE06's shift. Tauc's line is fitted where α is 30,000 to 200,000 per cm, and no gap is given where it ends well below the cells' lowest transitions. The index is at 633 nm, from ε∞ in a finite field, with that spectrum's dispersion.", "check_against_measurements": {"summary": "Against measurements on dense films and bulk glasses of oxides and oxynitrides, this method's mean error, and its root-mean-square error in a change, were: density 1% low and 5% (45 cases); Young's modulus 18% low and 21% (29 cases); index 1% high and 3% (34 cases); dielectric constant κ 3% low and 37% (76 cases); Tauc gap 13% low and 23% (31 cases, and 1 with no value). Over amorphous materials of all sorts, they were 1% high and 2% for 50 bond lengths, and 1% high and 13% for 53 coordination numbers. No formation energy or thermal conductivity was compared.", "properties": {"density": {"bar": "met", "least_change_taken_as_resolved": "12%"}, "Young's modulus": {"bar": "missed, with an error in a change of 21% (23% among films), against a bar of 11% and 64% for predicting no change", "least_change_taken_as_resolved": "26%"}, "refractive index": {"bar": "missed, with an error in a change of 4.1% among films, against a bar of 3.5% and 19% for predicting no change", "least_change_taken_as_resolved": "7%"}, "dielectric constant κ": {"bar": "missed, with an error in a change of 37% (45% among films), against a bar of 15% and 90% for predicting no change", "least_change_taken_as_resolved": "57%"}, "Tauc gap": {"bar": "missed, with an error in a change of 23%, against a bar of 9% and 39% for predicting no change", "least_change_taken_as_resolved": "26%"}, "mean bond length": {"bar": "missed, with an error in a change of 2.7% among films, against a bar of 2% and 22% for predicting no change", "least_change_taken_as_resolved": "4%"}, "mean coordination number": {"bar": "missed, with an error in a change of 13% (15% among films), against a bar of 10% and 69% for predicting no change", "least_change_taken_as_resolved": "17%"}}}, "atoms_in_the_cell": {"Ge": 3, "O": 66, "Ti": 30}, "density_g_per_cm3": 4.138, "youngs_modulus_gpa": 128.698, "mean_coordination": 5.697, "mean_bond_length_angstrom": 1.951, "formation_energy_ev_per_atom": -3.128, "static_dielectric_constant": 32.799, "refractive_index": 2.441, "tauc_gap_ev": 3.801, "bulk_modulus_gpa": 100.866, "shear_modulus_gpa": 49.986, "electronic_dielectric_constant": 5.588, "hse06_gap_between_levels_at_gamma_ev": 3.9, "failures": [], "structure_from_the_learned_potential": {"cubic_cell_side_angstrom": 10.273, "positions_angstrom": {"Ge": [[9.459, 7.75, 3.432], [8.293, 4.916, 3.995], [5.454, 1.589, 5.472]], "O": [[4.918, 3.049, 8.882], [2.702, 9.966, 9.211], [8.897, 0.976, 5.787], [3.792, 8.821, 1.028], [9.764, 5.134, 6.678], [0.92, 8.193, 0.547], [0.711, 0.195, 7.587], [9.301, 1.06, 3.146], [2.405, 4.918, 6.868], [2.919, 6.745, 1.962], [1.452, 2.109, 3.324], [4.597, 0.54, 7.818], [5.282, 8.358, 9.298], [6.609, 2.209, 6.661], [5.968, 2.359, 3.96], [0.865, 2.64, 6.196], [1.1, 7.176, 6.434], [3.194, 7.314, 8.445], [1.692, 5.17, 4.31], [4.79, 4.792, 3.938], [9.542, 3.589, 4.442], [8.734, 7.988, 1.837], [9.126, 9.601, 10.164], [3.111, 9.108, 3.638], [0.855, 8.11, 3.427], [5.481, 9.284, 3.22], [2.894, 8.876, 6.414], [9.702, 2.731, 1.12], [9.173, 2.541, 8.064], [7.77, 3.994, 2.574], [3.958, 0.594, 5.11], [2.617, 2.525, 8.068], [8.118, 8.762, 4.026], [1.694, 0.05, 1.916], [7.609, 3.826, 10.145], [5.319, 8.236, 6.861], [4.304, 2.988, 5.985], [7.688, 7.729, 9.38], [5.571, 6.831, 1.533], [3.773, 6.867, 4.986], [5.821, 5.897, 9.625], [5.017, 5.566, 7.037], [6.2, 10.112, 5.446], [6.15, 7.59, 4.719], [2.417, 2.462, 0.605], [9.424, 8.513, 6.055], [3.354, 5.402, 10.052], [7.635, 7.028, 6.943], [7.642, 9.698, 7.636], [6.918, 1.559, 1.446], [0.6, 5.103, 1.088], [9.591, 5.969, 8.993], [5.517, 3.787, 1.305], [0.839, 3.797, 9.298], [4.862, 1.09, 0.206], [7.205, 1.207, 9.21], [8.505, 5.862, 0.775], [7.132, 4.846, 5.299], [4.021, 1.364, 2.61], [1.095, 0.16, 4.927], [6.575, 9.3, 1.094], [7.208, 6.182, 2.974], [0.594, 1.142, 9.824], [0.033, 8.183, 8.512], [9.488, 6.186, 4.219], [3.092, 4.128, 2.327]], "Ti": [[3.653, 1.4, 9.099], [1.032, 1.704, 1.49], [6.209, 7.022, 8.268], [9.552, 4.407, 10.177], [9.589, 6.841, 7.274], [2.629, 0.643, 3.736], [10.118, 1.682, 4.718], [6.285, 2.546, 10.12], [4.928, 10.13, 1.592], [6.807, 8.055, 2.668], [0.701, 4.375, 5.639], [0.89, 9.213, 6.28], [3.999, 9.075, 7.994], [9.344, 7.47, 10.253], [2.166, 4.365, 0.584], [2.847, 6.732, 6.748], [6.827, 5.309, 1.219], [4.282, 6.983, 0.204], [3.124, 5.652, 3.447], [4.744, 3.159, 2.801], [4.569, 8.899, 4.936], [8.308, 2.243, 2.243], [0.814, 9.631, 9.416], [7.441, 9.621, 9.666], [3.933, 3.853, 7.43], [5.639, 5.834, 5.272], [7.949, 1.332, 7.371], [2.031, 8.419, 2.034], [7.461, 8.769, 5.942], [0.661, 2.234, 8.206]]}}, "structure_relaxed_by_dft": {"cubic_cell_side_angstrom": 10.283, "positions_angstrom": {"Ge": [[9.478, 7.748, 3.437], [8.29, 4.906, 3.991], [5.446, 1.584, 5.508]], "O": [[4.914, 3.066, 8.894], [2.709, 9.962, 9.223], [8.898, 0.958, 5.817], [3.812, 8.848, 1.038], [9.783, 5.139, 6.693], [0.921, 8.192, 0.544], [0.732, 0.194, 7.59], [9.246, 1.087, 3.173], [2.419, 4.934, 6.894], [2.931, 6.759, 1.951], [1.446, 2.109, 3.322], [4.588, 0.55, 7.811], [5.306, 8.378, 9.303], [6.62, 2.218, 6.686], [5.937, 2.374, 3.989], [0.86, 2.638, 6.185], [1.11, 7.189, 6.468], [3.23, 7.312, 8.475], [1.702, 5.182, 4.327], [4.788, 4.819, 3.924], [9.551, 3.592, 4.466], [8.738, 7.971, 1.838], [9.145, 9.628, 10.189], [3.104, 9.114, 3.637], [0.867, 8.11, 3.412], [5.483, 9.28, 3.218], [2.908, 8.887, 6.434], [9.748, 2.706, 1.101], [9.184, 2.543, 8.086], [7.802, 3.972, 2.557], [3.945, 0.594, 5.106], [2.615, 2.531, 8.068], [8.129, 8.755, 4.033], [1.691, 0.055, 1.9], [7.64, 3.759, 10.177], [5.309, 8.242, 6.859], [4.3, 2.995, 6.003], [7.715, 7.748, 9.391], [5.59, 6.861, 1.514], [3.774, 6.887, 4.989], [5.862, 5.898, 9.63], [5.02, 5.587, 7.042], [6.193, 10.118, 5.453], [6.168, 7.592, 4.718], [2.458, 2.478, 0.576], [9.45, 8.515, 6.06], [3.377, 5.408, 10.078], [7.646, 7.056, 6.956], [7.661, 9.712, 7.642], [6.836, 1.559, 1.486], [0.591, 5.1, 1.112], [9.649, 5.985, 9.007], [5.512, 3.81, 1.305], [0.838, 3.814, 9.307], [4.847, 1.073, 0.173], [7.198, 1.197, 9.236], [8.49, 5.854, 0.729], [7.134, 4.857, 5.306], [4.008, 1.369, 2.597], [1.082, 0.155, 4.919], [6.599, 9.308, 1.096], [7.189, 6.161, 2.971], [0.625, 1.161, 9.807], [0.005, 8.217, 8.52], [9.497, 6.175, 4.213], [3.092, 4.142, 2.33]], "Ti": [[3.624, 1.39, 9.105], [1.08, 1.73, 1.482], [6.217, 7.03, 8.271], [9.569, 4.403, 10.199], [9.604, 6.846, 7.287], [2.621, 0.632, 3.743], [10.101, 1.667, 4.731], [6.264, 2.544, 10.137], [4.969, 10.166, 1.601], [6.817, 8.047, 2.671], [0.676, 4.374, 5.621], [0.91, 9.216, 6.283], [4.006, 9.094, 8.011], [9.369, 7.469, 10.268], [2.174, 4.381, 0.6], [2.865, 6.733, 6.768], [6.816, 5.31, 1.211], [4.276, 7.011, 0.202], [3.127, 5.678, 3.453], [4.744, 3.155, 2.81], [4.586, 8.899, 4.94], [8.306, 2.227, 2.178], [0.782, 9.652, 9.426], [7.451, 9.619, 9.677], [3.933, 3.862, 7.452], [5.632, 5.84, 5.281], [7.954, 1.342, 7.405], [2.043, 8.447, 2.023], [7.487, 8.782, 5.953], [0.67, 2.246, 8.196]]}}, "run_times": ["melt and quench on the learned potential PET-MAD-S 1.6 (with VASP's single points, to correct its pressure), 6 runs (99 to 102 atoms): 7,593 to 8,027 s each on 4 vCPUs (AMD EPYC).", "r²SCAN+rVV10 relaxation in VASP, 6 runs (99 to 102 atoms): 812 to 11,919 s each on 16 vCPUs (AMD EPYC, Intel Xeon).", "r²SCAN response to a field in VASP, 4 runs (99 to 102 atoms): 1,105 to 1,936 s each on 16 vCPUs (AMD EPYC, Intel Xeon).", "r²SCAN+rVV10 force constants in VASP, 4 runs (99 to 102 atoms): 1,087 to 3,791 s each on 16 vCPUs (AMD EPYC, Intel Xeon).", "r²SCAN+rVV10 elastic constants in VASP, 6 runs (99 to 102 atoms): 2,260 to 7,213 s each on 16 vCPUs (AMD EPYC).", "HSE06 levels in VASP, 4 runs (99 to 102 atoms): 214 to 379 s each on 16 vCPUs (AMD EPYC).", "r²SCAN optical spectrum in VASP, 4 runs (99 to 102 atoms): 500 to 949 s each on 16 vCPUs (AMD EPYC)."]}